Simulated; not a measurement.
{"formula": "BaZn2", "space_group": "Imma", "property": "plasma frequency and Fermi velocity", "method": {"name": "r²SCAN", "program": "The DFT code and BoltzTraP2 26.3.1", "known_error": "In our tests on 28 metals, its plasma frequencies missed the measured ones by 13% in the median and were mostly too high, most of all in the magnets Fe and FeSn, at 1.7 and 2.6 times the measured."}, "notes": ["BoltzTraP2 interpolated the bands from 1462 irreducible k-points. The sums over the Fermi surface are at 300 K, without spin–orbit coupling. The plasma frequency is Drude's, unscreened. All electrons are taken to have one mean free path λ, which isn't calculated. Correlations that make electrons heavier are left out."], "structure": {"cell": {"a": 5.051, "b": 8.12, "c": 7.537}, "sites": [["Ba", "4e", 0, 0.25, 0.0643], ["Zn", "8h", 0, 0.0834, 0.6543]], "relaxed_in": "r²SCAN", "starting_structure": "a calculated one from the Alexandria database"}, "values": {"plasma_frequency_eV": 3.52, "rms_fermi_velocity_1e5_m_per_s": 4.8, "resistivity_times_mean_free_path_1e-16_ohm_m2": 22.0, "lowest_plasma_frequency_eV": 3.27, "highest_plasma_frequency_eV": 3.9, "resistivity_times_mean_free_path_along_best_axis_1e-16_ohm_m2": 18.3, "resistivity_times_mean_free_path_along_worst_axis_1e-16_ohm_m2": 26.3}, "ground_state": {"method": "r²SCAN", "program": "dft", "energy_above_hull_meV_per_atom": 26, "magnetic_order": "none"}, "notes_on_the_results": {"notes": ["The plasma frequency is 3.90 eV along a, 3.36 along b and 3.27 along c, with a root mean square of 3.52. On their own k-mesh, these sums have 0.53 states per eV and atom at the Fermi level.", "The resistivity times λ is 18.3 × 10⁻¹⁶ Ω m² along a, 22.8 along b and 26.3 along c, with a harmonic mean of 22.0."]}, "run_times": {"this_property": ["r²SCAN single point with band energies (6 atoms, 288 k-points, bands at 89 k-points): 27 s on 4 vCPUs (Intel Xeon).", "r²SCAN single point with band energies, 6 runs (6 atoms, 288 k-points): from 13 s (bands at 531 k-points) to 29 s (bands at 1,462 k-points) on 16 vCPUs (Intel Xeon), summing to 1.8 min.", "BoltzTraP2, band interpolation and Boltzmann transport, 4 runs (6 atoms, 4 bands): from 4 s (89 irreducible k-points) to 13 s (1,462 irreducible k-points) on 4 vCPUs (Intel Xeon), summing to 29 s.", "Together these used 33 vCPU-minutes."]}}